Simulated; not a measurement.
{"formula": "LaNi2RuB", "space_group": "P4/mmm", "property": "plasma frequency and Fermi velocity", "method": {"name": "r²SCAN", "program": "The DFT code and BoltzTraP2 26.3.1", "known_error": "In our tests on 28 metals, its plasma frequencies missed the measured ones by 13% in the median and were mostly too high, most of all in the magnets Fe and FeSn, at 1.7 and 2.6 times the measured."}, "notes": ["BoltzTraP2 interpolated the bands from 648 irreducible k-points. The sums over the Fermi surface are at 300 K, without spin–orbit coupling. The plasma frequency is Drude's, unscreened. All electrons are taken to have one mean free path λ, which isn't calculated. Correlations that make electrons heavier are left out."], "structure": {"cell": {"a": 4.096, "c": 4.208}, "sites": [["La", "1a", 0, 0, 0], ["Ni", "2e", 0, 0.5, 0.5], ["Ru", "1c", 0.5, 0.5, 0], ["B", "1d", 0.5, 0.5, 0.5]], "relaxed_in": "r²SCAN", "starting_structure": "a calculated one from the Alexandria database"}, "values": {"plasma_frequency_eV": 3.24, "rms_fermi_velocity_1e5_m_per_s": 4.63, "resistivity_times_mean_free_path_1e-16_ohm_m2": 25.0, "lowest_plasma_frequency_eV": 2.48, "highest_plasma_frequency_eV": 4.38, "resistivity_times_mean_free_path_along_best_axis_1e-16_ohm_m2": 13.7, "resistivity_times_mean_free_path_along_worst_axis_1e-16_ohm_m2": 42.4}, "ground_state": {"method": "r²SCAN", "program": "dft", "energy_above_hull_meV_per_atom": 114, "magnetic_order": "none"}, "notes_on_the_results": {"notes": ["The plasma frequency is 2.48 eV in the ab plane and 4.38 along c, with a root mean square of 3.24. On their own k-mesh, these sums have 0.26 states per eV and atom at the Fermi level.", "The resistivity times λ is 42.4 × 10⁻¹⁶ Ω m² in the ab plane and 13.7 along c, with a harmonic mean of 25.0."]}, "run_times": {"this_property": ["r²SCAN single point with band energies, 4 runs (5 atoms, 588 k-points): from 8 s (bands at 270 k-points) to 21 s (bands at 320 k-points) on 4 vCPUs, summing to 57 s.", "r²SCAN single point with band energies (5 atoms, 588 k-points, bands at 648 k-points): 6 s on 16 vCPUs (Intel Xeon).", "BoltzTraP2, band interpolation and Boltzmann transport, 3 runs (5 atoms, 4 bands): from 5 s (112 irreducible k-points) to 7 s (648 irreducible k-points) on 4 vCPUs (Intel Xeon), summing to 17 s.", "Together these used 6.5 vCPU-minutes."]}}